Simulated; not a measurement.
{"formula": "ZnInGeAs3", "space_group": "Cm", "property": "point defect", "of": {"defect": "As vacancy", "site": ["As", "2a", 0.5065, 0, 0.229]}, "method": {"name": "r²SCAN+rVV10 supercell at one k-point, searched from several starting structures in PBEsol, corrected for its size, and set against HSE06's band edges", "program": "VASP 6.6.1, with our DFT code for the band edges and the permittivity, and pydefect 0.10.1 for the correction", "known_error": "Seven anion vacancies' levels were 0.6 eV from measured ones on average; formation energies were 0.5 eV off for Schottky and Frenkel pairs, nearly all in halides, and a like calculation of neutral oxygen vacancies was 0.8 eV off; those tests had no host whose gap r²SCAN closes."}, "caution": "Some of these results are doubtful; see the notes after them.", "structure": {"cell": {"a": 13.531, "b": 4.082, "c": 5.804, "beta": 115.29}, "sites": [["Zn", "2a", 0, 0, 0], ["In", "2a", 0.3321, 0, 0.3172], ["Ge", "2a", 0.662, 0, 0.6373], ["As", "2a", 0.1545, 0, 0.8793], ["As", "2a", 0.5065, 0, 0.229], ["As", "2a", 0.8328, 0, 0.5982]], "relaxed_in": "r²SCAN+rVV10", "starting_structure": "a calculated one from the Alexandria database"}, "values": {"host_band_gap_eV": 0.3, "stable_charges": [1, 0], "further_charges_may_be_stable": true, "transition_levels": [{"charges": "+1/0", "above_valence_band_eV": 0.23, "below_conduction_band_eV": 0.07}], "formation_energy_with_fermi_level_at_valence_band_top_eV": {"+1": 1.91, "0": 2.14, "-1": 2.49}, "formation_energy_with_fermi_level_in_mid_gap_eV": 2.06, "growth_for_these_energies": {"favours_the_defect": "most", "chemical_potentials_from_elements_at_0_K_eV": {"As": -0.4}, "in_equilibrium_with": ["the phases into which the crystal would decompose, in its place", "elemental Ge", "solid ZnGeAs₂ from the Materials Project", "solid Zn₃As₂ from the Materials Project"]}, "opposite_growth": {"chemical_potentials_from_elements_at_0_K_eV": {"As": 0.0}, "in_equilibrium_with": ["the phases into which the crystal would decompose, in its place", "elemental As"], "adds_to_formation_energy_eV": 0.4}, "unpaired_electrons": {"+1": 0, "0": 1}}, "ground_state": {"method": "r²SCAN+rVV10", "program": "our DFT code", "energy_above_hull_meV_per_atom": 26, "magnetic_order": "none"}, "notes_on_the_results": {"notes": ["Charges from +3 to −1 were calculated, in a supercell of 48 atoms whose images lie 10.0 Å apart. There, at one mean-value k-point, away from Γ, VASP relaxed 15 defect structures with PBEsol, and then, with r²SCAN+rVV10, the best at each charge that the defect held. A relaxation stops, often at its first step in the second functional, once it is predicted to gain under 4 meV more in the first or 8 meV in the second, and that gain is counted. One that runs out of steps may have up to 50 meV left. The size correction (after Kumagai and Oba) uses a static permittivity of 14.4 to 15.1 by axis, from our DFT code's perturbation theory with r²SCAN. That functional gives this crystal next to no gap, so the permittivity is a rough one, from a coarse k-mesh that avoids the points of high symmetry. Of three sites it is on the one that is lowest at a charge of +3, by 0.05 and 0.10 eV in PBEsol. Its other charges were started only there, and on another site its levels may differ.", "Aligned by the mean electrostatic potential, HSE06's valence-band top lies 0.17 eV below r²SCAN+rVV10's, and its conduction-band bottom 0.14 eV above r²SCAN+rVV10's, whose gap is 0.00 eV with the supercell's settings. Since its bands meet or nearly do, r²SCAN+rVV10's edges needn't be the same states as HSE06's, so whatever rests on them is rough. Unless it is said below, a deep level stays put while those edges move, so its depth changes by that edge's shift.", "No negative state was found to be stable in the gap (though the crossing (0/−1) lies only 0.04 eV inside the conduction band).", "At a charge of +1, its nearest Ge (at first 2.40 Å away) moves about 0.45 Å inwards, its 2 nearest Zn (at first 2.42 Å away) move about 0.4 Å outwards, and its nearest In (at first 2.62 Å away) moves about 0.2 Å outwards. At a charge of 0, with one unpaired electron and 43% of the atoms' spin on one In and one Ge, its nearest Ge (at first 2.40 Å away) moves about 0.35 Å inwards, its 2 nearest Zn (at first 2.42 Å away) move about 0.35 Å outwards, and its nearest In (at first 2.62 Å away) moves about 0.5 Å inwards.", "At a charge of −1 it or the atoms near it can rearrange, but the best such structure that was found misses being stable by 0.04 eV where it comes nearest: its nearest Ge (at first 2.40 Å away) moves about 0.35 Å inwards, its 2 nearest Zn (at first 2.42 Å away) move by up to 0.3 Å outwards and 0.3 Å inwards, and its nearest In (at first 2.62 Å away) moves about 0.7 Å inwards.", "These energies put the crystal 26 meV per atom above its competing phases of other formulas, which is within the functional's error, so it is taken as level with them, which narrows the chemical potentials' range or fixes them.", "A separate search, for the crystal's doping limits, found this defect lower, with a formation energy at the valence-band top of 1.96 eV at a charge of −1, though perhaps on another site. So a stable charge or a level may be missing or wrong here.", "With the Fermi level at the valence-band top, the formation energy is 3.11 eV at a charge of +3. By these runs that charge is never stable, and in a larger cell the defect may not keep it.", "The remaining notes are on the crystal's structure and ground state.", "The ground state's bands, in r²SCAN+rVV10, touch or overlap only slightly, and that functional can close a real gap."]}, "run_times": {"this_property": ["Our DFT code, r²SCAN single point, 2 runs (6 atoms): 9 s (64 k-points) and 33 s (576 k-points) on 4 vCPUs.", "Our DFT code, r²SCAN single point with band energies, 2 runs (6 atoms, 320 k-points): 16 s (bands at 414 k-points) and 26 s (bands at 1,353 k-points) on 16 vCPUs (AMD EPYC).", "Our DFT code, r²SCAN single point with band energies, 2 runs (6 atoms): 9 s (135 k-points, bands at 4 k-points) and 12 s (320 k-points, bands at 15 k-points) on 4 vCPUs (AMD EPYC).", "Our DFT code, HSE06 single point with band energies, 4 runs (6 atoms, 135 k-points): from 96 s (bands at 4 k-points) to 2.7 min (bands at 6 k-points) on 16 vCPUs (AMD EPYC), summing to 9.1 min.", "Our DFT code, r²SCAN DFPT permittivity and Born charges with their ground state (6 atoms, 72 k-points): 81 s on 16 vCPUs (AMD EPYC).", "Our DFT code, r²SCAN DFPT Γ-point phonons with their ground state (6 atoms, 72 k-points): 6.0 min on 16 vCPUs (AMD EPYC).", "pydefect, finite-size charge corrections, 15 runs: 2 to 3 s each on 4 vCPUs (AMD EPYC), summing to 33 s.", "Its runs, timed or not, include those on the perfect crystal, and any on an element, but not those behind its hull of competing phases."]}}